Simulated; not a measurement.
{"formula": "Zr4Zn2In", "space_group": "Cc", "property": "Bader charges", "method": {"name": "r²SCAN, with Bader's analysis of the density", "program": "our DFT code", "known_error": "In our tests on over 100 crystals, our DFT code's and VASP's mean charges of an element differed by 0.01 e in the median, and by about 0.3 e at most, in perchlorates, where our DFT code's match a calculation with all the electrons."}, "notes": ["Sites are numbered by element in the order of the structure's list, and are given only where an element's atoms differ by 0.05 e or more.", "A Bader charge is not an oxidation state: in a salt it's usually smaller, and in an alloy it also counts how the atoms share the space.", "Our own script averages the atoms' charges, and gives any maximum of the density on a bond between two like atoms of a non-metal or metalloid to those atoms.", "Electrons between the atoms, as in an electride, count as an atom's unless the density has a maximum there."], "structure": {"cell": {"a": 8.078, "b": 13.121, "c": 6.017, "beta": 115.38}, "sites": [["Zr", "4a", 0, 0.0333, 0], ["Zr", "4a", 0.101, 0.3936, 0.4605], ["Zr", "4a", 0.1712, 0.1799, 0.7597], ["Zr", "4a", 0.3404, 0.1932, 0.3492], ["Zn", "4a", 0.3415, 0.0016, 0.5541], ["Zn", "4a", 0.4498, 0.3093, 0.7693], ["In", "4a", 0.2277, 0.3841, 0.0239]], "relaxed_in": "r²SCAN", "starting_structure": "a calculated one from the Alexandria database"}, "values": {"mean_charges_e": {"Zr": 0.98, "Zn": -1.3, "In": -1.33}, "charges_of_unlike_sites_e": {"Zr1": 0.81, "Zr2": 1.17, "Zr3": 0.85, "Zr4": 1.11, "Zn1": -1.16, "Zn2": -1.44}, "mean_basin_volumes_Å3": {"Zr": 18.3, "Zn": 21.5, "In": 28.0}}, "ground_state": {"method": "r²SCAN", "program": "our DFT code", "energy_above_hull_meV_per_atom": 80, "magnetic_order": "none"}, "run_times": {"this_property": ["Our DFT code, r²SCAN single point with Bader charges (14 atoms, 336 k-points): 38 s on 16 vCPUs (AMD EPYC)."]}}